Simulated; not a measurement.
{"formula": "Au2TiSn", "space_group": "P4/mmm", "property": "Bader charges", "method": {"name": "r²SCAN, with Bader's analysis of the density", "program": "our DFT code", "known_error": "In our tests on over 100 crystals, our DFT code's and VASP's mean charges of an element differed by 0.01 e in the median, and by about 0.3 e at most, in perchlorates, where our DFT code's match a calculation with all the electrons."}, "notes": ["A Bader charge is not an oxidation state: in a salt it's usually smaller, and in an alloy it also counts how the atoms share the space.", "Our own script averages the atoms' charges, and gives any maximum of the density on a bond between two like atoms of a non-metal or metalloid to those atoms.", "Electrons between the atoms, as in an electride, count as an atom's unless the density has a maximum there.", "The values leave out spin–orbit coupling.", "The remaining notes are on the crystal's structure and ground state.", "r²SCAN puts grey tin, the reference for Sn, about 0.1 eV per atom too far below white tin, the metal (against the real difference in Mehl et al., arXiv:2010.07168). So a metal's formation energy can be about 0.1 eV too high for each Sn atom, as our fit to measured intermetallics also finds, with a wide scatter. That changes its energy above the hull only where elemental Sn is a competing phase.", "r²SCAN can give a metal moments that are too large, or that the real one lacks, and can choose the wrong order."], "caution": "The crystal's structure or ground state is in some doubt; see the notes after the results.", "values": {"mean_charges_e": {"Au": -0.75, "Ti": 1.38, "Sn": 0.12}, "mean_basin_volumes_Å3": {"Au": 21.2, "Ti": 11.2, "Sn": 19.9}}, "structure": {"cell": {"a": 4.125, "c": 4.32}, "sites": [["Au", "2e", 0, 0.5, 0.5], ["Ti", "1a", 0, 0, 0], ["Sn", "1c", 0.5, 0.5, 0]], "relaxed_in": "r²SCAN", "starting_structure": "a calculated one from the Alexandria database"}, "ground_state": {"method": "r²SCAN", "program": "our DFT code", "energy_above_hull_meV_per_atom": 118, "magnetic_order": "antiferromagnetic"}, "notes_on_the_results": {"notes": ["The remaining notes are on the crystal's structure and ground state.", "A further run with spin–orbit coupling ended with markedly other moments than the ground state's, which may or may not be the coupling's doing."]}, "run_times": {"this_property": ["Our DFT code, r²SCAN single point with Bader charges (8 atoms, 1,568 k-points, spin-polarised): 38 s on 16 vCPUs (AMD EPYC)."]}}